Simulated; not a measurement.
{"formula": "Sr3RhBi", "space_group": "C2/m", "property": "Bader charges", "method": {"name": "r²SCAN+rVV10, with Bader's analysis of the density", "program": "our DFT code", "known_error": "In our tests on over 100 crystals, our DFT code's and VASP's mean charges of an element differed by 0.01 e in the median, and by about 0.3 e at most, in perchlorates, where our DFT code's match a calculation with all the electrons."}, "notes": ["Sites are numbered by element in the order of the structure's list, and are given only where an element's atoms differ by 0.05 e or more.", "A Bader charge is not an oxidation state: in a salt it's usually smaller, and in an alloy it also counts how the atoms share the space.", "Our own script averages the atoms' charges, and gives any maximum of the density on a bond between two like atoms of a non-metal or metalloid to those atoms.", "Electrons between the atoms, as in an electride, count as an atom's unless the density has a maximum there.", "The values leave out spin–orbit coupling.", "The remaining notes are on the crystal's structure and ground state.", "r²SCAN+rVV10 can give a metal moments that are too large, or that the real one lacks, and can choose the wrong order."], "caution": "The crystal's structure or ground state is in some doubt; see the notes after the results.", "values": {"mean_charges_e": {"Sr": 1.19, "Rh": -1.57, "Bi": -2.01}, "charges_of_unlike_sites_e": {"Sr1": 1.27, "Sr2": 1.32, "Sr3": 0.98}, "mean_basin_volumes_Å3": {"Sr": 26.2, "Rh": 38.8, "Bi": 60.1}}, "structure": {"cell": {"a": 17.163, "b": 4.562, "c": 9.123, "beta": 96.65}, "sites": [["Sr", "4i", 0.055, 0, 0.1787], ["Sr", "4i", 0.2413, 0, 0.8037], ["Sr", "4i", 0.3901, 0, 0.4481], ["Rh", "4i", 0.2244, 0, 0.4682], ["Bi", "4i", 0.3935, 0, 0.0833]], "relaxed_in": "r²SCAN+rVV10", "starting_structure": "a calculated one from the Alexandria database"}, "ground_state": {"method": "r²SCAN+rVV10", "program": "our DFT code", "energy_above_hull_meV_per_atom": 110, "magnetic_order": "antiferromagnetic", "kind_of_order_is_decided_in_this_method": false}, "notes_on_the_results": {"notes": ["The remaining notes are on the crystal's structure and ground state.", "The magnetic order is undecided, since the lowest states are too close to rank with confidence."]}, "run_times": {"this_property": ["Our DFT code, r²SCAN+rVV10 single point with Bader charges (20 atoms, 144 k-points, spin-polarised): 3.2 min on 16 vCPUs (Intel Xeon)."]}}